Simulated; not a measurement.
{"title": "A matched pair for the selective deposition of Ru: Ru(EtCp)₂, with EtOH as the inhibitor, on Ru(0001) and on Al₂O₃", "precursor": "Ru(EtCp)₂ [bis(ethylcyclopentadienyl)ruthenium]", "inhibitor": "EtOH [ethanol]", "co-reactant": "H₂ [hydrogen]", "series": ["Selective deposition: Ru(EtCp)₂ [bis(ethylcyclopentadienyl)ruthenium], after each inhibitor, on two surfaces. The first is bare Ru(0001), and the second is amorphous Al₂O₃ with 7.2 OH per nm²", "Selective deposition: Ru(EtCp)₂ [bis(ethylcyclopentadienyl)ruthenium], after EtOH [ethanol], on two surfaces. The first is bare Ru(0001), and the second is each member in turn"], "method": "Plane-wave PAW DFT, on periodic slabs. Learned potentials quenched any glass and proposed the poses and paths, and r²SCAN+rVV10 refined the lowest, so it gives the structures, bond lengths and charges. The other functionals' energies are single points on those structures, with hybrids only where the slab has a gap. A lower pose or path may exist, and only a few sorts of first reaction were searched. On a layer those were up to three sorts at what is left of the surface, and one attack on the inhibitor.", "known_errors": "Such calculations failed our test of whether they predict a measured selectivity. A kinetic rule, which we fixed beforehand, turned their energies into a call of growth on one surface, on the other, or with no selectivity. It was right for 22 of 50 published cases (44%), where always saying “no selectivity” is right for 25. Of the 25 selective cases it got 6 and had 3 backwards, and it called 9 of the other 25 selective. Where all the functionals agreed it was right for 19 of 38. On 24 further cases it got 11, as does that same guess. This tests the slabs, the energies and that rule together, and says nothing of any one energy's accuracy. The simpler comparisons of rates that are given here weren't tested themselves, and neither they nor the methods' agreement should be read as a forecast of whether or where a film grows. Each surface is one small, ideal patch, which is taken to stay as it is. A rate is that of the most reactive site that was found, however scarce, so a face with few such sites can seem as reactive as one with many. Steps, grain boundaries, dirt, later reactions, the precursor's decomposition in the gas and the growth of nuclei are left out, so a ratio of first steps' rates isn't a film's selectivity. This method's transition states missed our check against measurements: r²SCAN+rVV10 put 18 of 19, mostly of small molecules on silicon and metals, lower against the gas than experiments do, and was off by 0.38 eV on average (76% of their mean size, or 3.7 decades in a rate at 250 °C), and rev-vdW-DF2 by 0.30 eV (59%). A second check judged r²SCAN+rVV10's mean errors by pass marks that we fixed beforehand. Its measurements are mostly of small molecules, and its desorptions mostly of weakly bound ones, near 200 K. The 55 free-energy barriers to desorption from metals were 22% off, mostly too high, which passes, but is no better than guessing one value for all (rev-vdW-DF2 was 30% off, mostly too low, and misses). Without Au and Ag r²SCAN+rVV10's error is 32%, which would miss. The 31 on bare oxides and graphite were 18% off, which passes (rev-vdW-DF2 was 29% off, and misses). The 20 prefactors of desorption were 1.5 decades off, mostly too high, which only just passes, but is no better than guessing one value for all. The 16 free-energy barriers to a first reaction on metals were 26% off, mostly too low, which misses (rev-vdW-DF2 was 26% off, mostly too low, and misses). The 14 free-energy barriers to a layer's decomposition on metals were 51% off, mostly too high, which misses, and is no better than guessing one value for all (rev-vdW-DF2 was 50% off, and misses). The worst was four times too high, in a perfect layer that left its fragments no free site, and 3 more layers gave no value. The 10 chances that a precursor reacts at a collision were 4.2 decades off, too high in 8, which misses, and is no better than guessing one value for all (rev-vdW-DF2 was 4.0 decades off, too high in 8, and misses). About half of those references are our estimates from the dose that saturates a face, whereas the calculation is for its best site. The 12 chances that H₂ or CH₄ reacts at a collision with a metal were 1.6 decades off, too high in 12, which passes (rev-vdW-DF2 was 1.0 decades off, too high in 10, and passes). The 43 full layers' densities were 27% off, which misses. On metals the outcome was right for 42 of 43 molecules that react on heating, and 18 of 27 that leave whole, which misses. Another 5 of its slowest cases hadn't ended. No rate was checked for a precursor of Mo, Ru or Hf, on a native oxide, or for any precursor on a layer. The Al₂O₃ slab isn't in its lowest form. The values here count from the slab as it was prepared, unless they say otherwise.", "definitions": "Energies are electronic ones, in eV, with no zero-point term. A binding energy, a top and a reaction energy count from the surface and the molecule apart, and are negative where they lie lower. A reaction's top is its highest saddle, or what stands in for one, and its products may lie higher still. Its barrier is that top above the whole molecule's bound state, as it's given. No barrier was searched between that state and the gas or a path's start, so the desorption barrier is taken as the binding's size. A reaction's values are those of the site where its path was followed, and its product may lie lower at another. A table of the fastest reaction's rates takes each method's own fastest at each temperature. But on a layer each reaction's way in from the gas was followed too, and gives the top where it's the harder step. A layer's loss counts from the intact layer, with any co-reactant apart. It's that of one of the better-held molecules, so a weaker one may go sooner, and the last ones later. A method that has no value for it is given r²SCAN+rVV10's in the fates. Those and the uptakes are a freshly dosed layer's, before any co-reactant. A star marks what is bound to the surface, and ·H a molecule or ligand that has taken up a hydrogen.", "rates": {"about": "Rates are by transition-state theory, from each named method's energies on r²SCAN+rVV10's structures, with a value for each temperature. The spread is the range of the methods' logarithms. rev-vdW-DF2 and optB88-vdW are close kin, so their agreement shows little. Gases are ideal, with their translation, rigid rotation, symmetry number and spin. Calculated vibrations are r²SCAN+rVV10's harmonic ones, of the whole molecule and of the surface's light atoms that it engages. A small imaginary one counts as real, and any under 50 cm⁻¹ is raised to that. Estimated vibrations come from a rule of ours, which turns a gas's rigid motions into soft vibrations and is fitted to calculated ones, so their prefactors are only typical ones. On 919 calculated states, most of them outside that fit, it misses the free energy's thermal part by 12% on average (about 13-fold in a rate at 280 °C), and by far more with bulky ligands, so it's shifted to match a like calculated state where there is one. For a bulky precursor that is bonded or reacting on an insulator's layer, that shift instead comes from fits of ours to how tightly its structure is held, made on about 4,000 calculated states. With each face left out in turn, they miss those states' thermal part by 5% on average (about threefold in a rate at 250 °C). They're less sure in the most crowded states, and at a top that is no saddle. On a conductor's layer the same fits are used, and are less sure, since they were made on insulators. They're corrected there by half of their mean miss on the clean face, for that precursor or else for others. Every site is taken to cover 0.2 nm², to match the calculated one, to ignore its neighbours and to trap each molecule that strikes it while it's empty. Desorption follows from that by detailed balance. “At once” marks a constant over kT/h, about 10¹³ s⁻¹, where this theory fails and no spread is given. A reaction's rate is how fast an unreacted site is converted for good, if that were its only reaction. A product can fall back until its by-product leaves, or until a further step uses it up, which is assumed to take a second. Only the time that a site spends unreacted is counted, so a rate can exceed that step's. A layer's group that leaves as a molecule counts as lost only once it's in the gas. An H atom that splits off an arriving molecule on a metal is assumed not to return. The rate includes the wait for a molecule, so it can't exceed the collisions, and methods that all reach that limit may still differ on the barrier. Tunnelling, other conformers and a weakly bound molecule's free gliding are left out, so the spread isn't the whole error. These are single steps on an ideal face, and not rates of growth.", "celsius": [150, 250, 350], "pressures_Pa": {"precursor": 10, "inhibitor": 100, "co-reactant": 100}}, "surfaces": {"Ru(0001)": {"is": "bare Ru(0001)", "work_function_eV": {"r²SCAN+rVV10": 5.15}}, "Al₂O₃": {"is": "amorphous Al₂O₃ with 7.2 OH per nm²", "note": "This is one patch of 1.1 nm² of one glass, whose sites differ from each other and from other patches'.", "slab's_band_edges_from_the_vacuum_eV": {"r²SCAN+rVV10": {"highest_filled": -6.72, "lowest_empty": -2.14}, "HSE06-D3(BJ)": {"highest_filled": -7.6, "lowest_empty": -1.92}}}}, "precursor_on_the_clean_surfaces": {"Ru(0001)": {"cell": "1.01 nm², 64 atoms before the gas, 3×3 k-points and 510 eV", "doubts": ["Some of these results are doubtful; see the notes after them."], "whole_molecule": {"held_by": "3 bonds between its Ru and the face's Ru and 5 bonds between its C and the face's Ru", "shortest_distances_Å": {"its Ru to the face's Ru": 2.56, "its C to the face's Ru": 2.14}, "its_most_stretched_bond": "Ru–C, by 114%", "bader_charge_of_the_bound_molecule_e": -0.38, "binding_energy_eV": {"r²SCAN+rVV10": -3.15, "rev-vdW-DF2": -2.7, "optB88-vdW": -2.62, "spread": "0.53 eV (17%)"}, "vibrations": "calculated", "desorption": {"log10_prefactor_per_second_at_250_C": 18.1, "log10_rate_constant_per_second": {"r²SCAN+rVV10": [-20.3, -13.0, -8.0], "rev-vdW-DF2": [-15.0, -8.6, -4.3], "optB88-vdW": [-14.0, -7.9, -3.7], "spread": [6.3, 5.1, 4.3]}}}, "fastest_reaction_by_r²SCAN+rVV10_at_250_C": {"equation": "Ru(EtCp)₂ → C₁₄H₁₇Ru* + H*, by C–H scission", "doubts": ["Its top is the highest structure on the lowest way through all that DFT's search calculated, and may be no true saddle.", "Some of these results are doubtful; see the notes after them."], "sort": "scission of one of its C–H bonds", "lengths_at_its_top_Å": {"C–H, parting": 1.44}, "bader_charge_of_the_gas's_atoms_at_its_end_e": -0.59, "reaction_energy_eV": {"r²SCAN+rVV10": -3.94, "rev-vdW-DF2": -3.44, "optB88-vdW": -3.31, "spread": "0.63 eV (16%)"}, "vibrations": "calculated", "log10_prefactor_per_second_at_250_C": 13.0, "notes_on_the_results": {"doubts": ["An approximate top stands in for its transition state, so its rate is rough.", "On its path the molecule comes near its periodic image, so the values include that contact."]}}, "other_reactions": [{"equation": "Ru(EtCp)₂ → Ru(EtCp)* + EtCp*", "no_result": "DFT followed it, but its top, its product or its rate was unsound, so its values are left out. As calculated it wasn't clearly faster than those that are given, though it might be."}], "notes_on_the_results": {"doubts": ["The bound molecule comes within 2.3 Å of its periodic image, so its energy includes that contact.", "The bound molecule has a bond far longer than in the gas (Ru–C, by 114%), so it's only loosely called whole. Its binding, and the barriers that count from it, are those of a molecule that has already opened or partly come apart."]}}, "Al₂O₃": {"cell": "1.11 nm², 111 atoms before the gas, 1×1 k-points and 540 eV", "doubts": ["Some of these results are doubtful; see the notes after them."], "whole_molecule": {"held_by": "no bond or hydrogen bond, going by distances", "shortest_distances_Å": {"its Ru to the face's H": 2.82}, "bader_charge_of_the_bound_molecule_e": 0.03, "binding_energy_eV": {"r²SCAN+rVV10": -1.15, "rev-vdW-DF2": -0.99, "optB88-vdW": -1.34, "HSE06-D3(BJ)": -1.28, "ωB97M-V": -1.24, "spread": "0.35 eV (30%)"}, "vibrations": "calculated", "desorption": {"log10_prefactor_per_second_at_250_C": 17.8, "log10_rate_constant_per_second": {"r²SCAN+rVV10": [5.5, 7.8, 9.4], "rev-vdW-DF2": [7.3, 9.4, 10.7], "optB88-vdW": [3.2, 6.0, 7.9], "HSE06-D3(BJ)": [3.9, 6.6, 8.4], "ωB97M-V": [4.3, 6.9, 8.7], "spread": [4.1, 3.4, 2.8]}}}, "fastest_reaction_by_r²SCAN+rVV10_at_250_C": {"equation": "O–H* + Ru(EtCp)₂ → O–Ru(EtCp)* + EtCpH", "sort": "exchange of its EtCp with the face's O–H", "lengths_at_its_top_Å": {"O–H, parting": 1.93, "H–C, forming": 1.12, "Ru–O, forming": 3.01}, "reaction_energy_with_the_by_product_in_the_gas_eV": {"r²SCAN+rVV10": 1.49, "rev-vdW-DF2": 1.57, "optB88-vdW": 1.25, "HSE06-D3(BJ)": 1.44, "ωB97M-V": 1.45, "spread": "0.32 eV (21%)"}, "desorption_barrier_of_the_by_product_eV": {"r²SCAN+rVV10": 1.17, "rev-vdW-DF2": 1.15, "optB88-vdW": 1.24, "HSE06-D3(BJ)": 0.94, "ωB97M-V": 0.93, "spread": "0.31 eV (26%)"}, "vibrations": "calculated", "log10_prefactor_per_second_at_250_C": 11.4}, "notes_on_the_results": {"doubts": ["One of the face's protons moved to, or well towards, another atom under the bound molecule. The binding includes that, and no barrier to it was searched for."]}}}, "inhibitor_on_the_clean_surfaces": {"Ru(0001)": {"cell": "1.01 nm², 64 atoms before the gas, 3×3 k-points and 540 eV", "whole_molecule": {"held_by": "1 bond between its O and the face's Ru", "shortest_distances_Å": {"its O to the face's Ru": 2.25}, "bader_charge_of_the_bound_molecule_e": 0.02, "binding_energy_eV": {"r²SCAN+rVV10": -1.01, "rev-vdW-DF2": -0.82, "optB88-vdW": -0.85, "spread": "0.19 eV (19%)"}, "vibrations": "calculated", "desorption": {"log10_prefactor_per_second_at_250_C": 16.4, "log10_rate_constant_per_second": {"r²SCAN+rVV10": [5.4, 7.5, 8.9], "rev-vdW-DF2": [7.6, 9.3, 10.5], "optB88-vdW": [7.2, 9.0, 10.2], "spread": [2.2, 1.8, 1.6]}}}, "fastest_reaction_by_r²SCAN+rVV10_at_250_C": {"equation": "EtOH → C₂H₅O* + H*, by C–H scission", "doubts": ["Some of these results are doubtful; see the notes after them."], "sort": "scission of one of its C–H bonds", "lengths_at_its_top_Å": {"C–H, parting": 1.52}, "bader_charge_of_the_gas's_atoms_at_its_end_e": -0.55, "reaction_energy_eV": {"r²SCAN+rVV10": -1.32, "rev-vdW-DF2": -1.01, "optB88-vdW": -0.89, "spread": "0.43 eV (33%)"}, "vibrations": "calculated", "log10_prefactor_per_second_at_250_C": 12.0, "notes_on_the_results": {"doubts": ["By r²SCAN+rVV10 at 250 °C its H could return within a second, so its rate holds only if that H is carried off."]}}, "other_reactions": [{"equation": "EtOH → OEt* + H*, by O–H scission", "r²SCAN+rVV10": {"reaction_energy_eV": -1.74}}]}, "Al₂O₃": {"cell": "1.11 nm², 111 atoms before the gas, 1×1 k-points and 540 eV", "whole_molecule": {"held_by": "1 bond between its O and the face's Al", "shortest_distances_Å": {"its O to the face's Al": 1.98}, "bader_charge_of_the_bound_molecule_e": 0.0, "binding_energy_eV": {"r²SCAN+rVV10": -1.18, "rev-vdW-DF2": -1.04, "optB88-vdW": -1.17, "HSE06-D3(BJ)": -1.09, "ωB97M-V": -1.19, "spread": "0.15 eV (13%)"}, "vibrations": "calculated", "desorption": {"log10_prefactor_per_second_at_250_C": 17.2, "log10_rate_constant_per_second": {"r²SCAN+rVV10": [4.7, 7.1, 8.7], "rev-vdW-DF2": [6.4, 8.5, 9.9], "optB88-vdW": [4.7, 7.2, 8.8], "HSE06-D3(BJ)": [5.7, 7.9, 9.4], "ωB97M-V": [4.5, 6.9, 8.6], "spread": [1.9, 1.6, 1.3]}}}, "fastest_reaction_by_r²SCAN+rVV10_at_250_C": {"equation": "OH* + EtOH → OEt* + H₂O", "sort": "condensation of its O–H with the face's O–H group", "lengths_at_its_top_Å": {"O–H, parting": 1.15, "H–O, forming": 1.29, "Al–O, forming": 1.87}, "desorption_barrier_of_the_by_product_eV": {"r²SCAN+rVV10": 0.51, "rev-vdW-DF2": 0.41, "optB88-vdW": 0.46, "HSE06-D3(BJ)": 0.42, "ωB97M-V": 0.49, "spread": "0.10 eV (20%)"}, "vibrations": "calculated", "log10_prefactor_per_second_at_250_C": 12.7}, "other_reactions": [{"equation": "EtOH → OEt* + H*, by O–H scission", "doubts": ["Some of these results are doubtful; see the notes after them."], "r²SCAN+rVV10": {"reaction_energy_eV": -0.61}, "notes_on_the_results": {"doubts": ["At 250 °C its product mostly falls back.", "Its product is only a shoulder just past the saddle, and no settled form of it was found."]}}]}}, "inhibitor_layers": {"Ru(0001)": {"form": "a layer of C₂H₅O from EtOH, held by O–Ru bonds (EtOH → C₂H₅O* + ½ H₂)", "molecules_in_the_cell": 9, "molecules_per_nm2": 5.7, "height_Å": 4.6, "bonds_to_the_face": {"O–Ru": {"mean_Å": 2.17}}, "share_of_the_face_hidden_from_above": 0.93, "widest_opening_from_above_Å": 1.1, "widest_opening_with_one_missing_Å": 1.6, "energy_of_adding_the_first_eV": {"r²SCAN+rVV10": -1.15, "rev-vdW-DF2": -1.01, "optB88-vdW": -1.08, "spread": "0.14 eV (12%)"}, "loss_by_heat": {"equation": "C₂H₅O* → C₂H₄O + H*", "doubts": ["Some of these results are doubtful; see the notes after them."], "note": "In r²SCAN+rVV10 its top is crossed far faster than this, and the rate is set by the escape of what leaves.", "reaction_energy_with_the_by_product_adsorbed_eV": {"r²SCAN+rVV10": -0.02, "rev-vdW-DF2": -0.02, "optB88-vdW": 0.07, "spread": "0.09 eV"}, "reaction_energy_with_the_by_product_in_the_gas_eV": {"r²SCAN+rVV10": 1.34, "rev-vdW-DF2": 1.13, "optB88-vdW": 1.29, "spread": "0.21 eV (16%)"}, "vibrations": "calculated", "log10_rate_per_molecule_per_second": {"r²SCAN+rVV10": [3.2, 6.1, 8.0], "rev-vdW-DF2": [5.7, 8.0, 9.2], "optB88-vdW": [4.8, 7.2, 8.6], "spread": [1.9, 1.2]}, "notes_on_the_results": {"doubts": ["The layer is crowded, in that its weakest molecule gains 0.6 eV less than a lone one in r²SCAN+rVV10. Any one molecule's loss can relieve that, so a fast loss may only thin the layer."]}}}, "Al₂O₃": {"form": "a layer of C₂H₅O from EtOH, held by O–Al bonds, in place of some of the face's OH (EtOH + OH* → C₂H₅O* + H₂O)", "molecules_in_the_cell": 6, "molecules_per_nm2": 5.4, "bonds_to_the_face": {"O–Al": {"for_each_molecule": 1.5, "mean_Å": 1.82}}, "hydrogen_bonds": {"the face's O–H to its O": {"for_each_molecule": 0.3, "mean_Å": 2.09}}, "share_of_the_face_hidden_from_above": 0.85, "widest_opening_from_above_Å": 1.3, "widest_opening_with_one_missing_Å": 3.6, "face's_protons_left_in_the_cell": {"O–H": 2}, "energy_of_adding_the_first_eV": {"r²SCAN+rVV10": -0.21, "rev-vdW-DF2": -0.22, "optB88-vdW": -0.29, "HSE06-D3(BJ)": -0.25, "ωB97M-V": -0.25, "spread": "0.08 eV (38%)"}, "loss_by_heat": {"equation": "C₂H₅O* + H* → EtOH", "doubts": ["Some of these results are doubtful; see the notes after them."], "reaction_energy_with_the_by_product_in_the_gas_eV": {"r²SCAN+rVV10": 0.92, "rev-vdW-DF2": 0.75, "optB88-vdW": 0.88, "HSE06-D3(BJ)": 0.94, "ωB97M-V": 0.9, "spread": "0.19 eV (21%)"}, "vibrations": "calculated", "log10_rate_per_molecule_per_second": {"r²SCAN+rVV10": [7.3, 9.1, 10.3], "rev-vdW-DF2": [9.2, 10.6, 11.3], "optB88-vdW": [7.6, 9.3, 10.5], "HSE06-D3(BJ)": [7.1, 9.0, 10.2], "ωB97M-V": [7.3, 9.1, 10.1], "spread": [2.1, 1.6, 1.2]}, "notes_on_the_results": {"doubts": ["The step C₂H₅O* + H* → EtOH uses up a cell's 2 remaining acidic H, so by itself it can take at most 2 of its 6 molecules, and only thins the layer.", "The layer is crowded, in that its weakest molecule gains 0.3 eV less than a lone one in r²SCAN+rVV10. Any one molecule's loss can relieve that, so a fast loss may only thin the layer."]}}, "loss_by_H₂": {"equation": "C₂H₅O* + H₂ → EtOH + H*", "doubts": ["Some of these results are doubtful; see the notes after them."], "reaction_energy_with_the_by_product_in_the_gas_eV": {"r²SCAN+rVV10": 2.09, "rev-vdW-DF2": 1.94, "optB88-vdW": 2.14, "HSE06-D3(BJ)": 1.91, "ωB97M-V": 2.12, "spread": "0.23 eV (11%)"}, "vibrations": "calculated", "log10_rate_per_molecule_per_second": {"r²SCAN+rVV10": [-16.8, -12.0, -8.8], "rev-vdW-DF2": [-15.0, -10.7, -8.2], "optB88-vdW": [-17.3, -12.4, -9.2], "HSE06-D3(BJ)": [-14.8, -10.9, -8.5], "ωB97M-V": [-17.1, -12.5, -9.8], "spread": [1.8, 1.6]}, "notes_on_the_results": {"doubts": ["The layer is crowded, in that its weakest molecule gains 0.3 eV less than a lone one in r²SCAN+rVV10. Any one molecule's loss can relieve that, so a fast loss may only thin the layer."]}}}}, "precursor_on_a_full_layer": {"Ru(0001)": {"note": "These take the layer as given, though r²SCAN+rVV10 doesn't show it to stay at 150 or 250 or 350 °C.", "not_searched": ["The clean face's reaction Ru(EtCp)₂ → Ru(EtCp)* + EtCp* wasn't searched here."], "whole_molecule": {"held_by": "no bond or hydrogen bond, going by distances", "shortest_distances_Å": {"its Ru to an inhibitor's H": 2.95}, "height_of_its_Ru_above_the_undisturbed_layer's_highest_heavy_atom_Å": 3.2, "bader_charge_of_the_bound_molecule_e": 0.02, "binding_energy_eV": {"r²SCAN+rVV10": -0.65, "rev-vdW-DF2": -0.55, "optB88-vdW": -0.86, "spread": "0.31 eV (48%)"}, "vibrations": "estimated", "desorption": {"log10_prefactor_per_second_at_250_C": 18.2, "log10_rate_constant_per_second": {"r²SCAN+rVV10": [11.8, 13.0, "at once"], "rev-vdW-DF2": ["at once", "at once", "at once"], "optB88-vdW": [9.3, 11.0, 12.2]}}}, "fastest_reaction_by_r²SCAN+rVV10_at_250_C": {"equation": "Ru(EtCp)₂ → C₁₄H₁₇Ru* + H*, by C–H scission", "doubts": ["Some of these results are doubtful; see the notes after them."], "sort": "scission of one of its C–H bonds", "lengths_at_its_top_Å": {"C–H, parting": 1.53}, "reaction_energy_eV": {"r²SCAN+rVV10": -0.08, "rev-vdW-DF2": 0.24, "optB88-vdW": 0.04, "spread": "0.32 eV"}, "vibrations": "estimated", "log10_prefactor_per_second_at_250_C": 12.7, "notes_on_the_results": {"doubts": ["By r²SCAN+rVV10 at 250 °C its H could return within a second, so its rate holds only if that H is carried off.", "The search moved inhibitors by up to 2.7 Å across the face, and the energies include that. No barrier to those moves was calculated, so the layer may block more than this shows."]}}}, "Al₂O₃": {"note": "These take the layer as given, though r²SCAN+rVV10 doesn't show it to stay at 150 or 250 or 350 °C.", "cell": "1.11 nm², with 147 atoms in the slab and its layer, 1×1 k-points and a cutoff of 540 eV", "whole_molecule": {"held_by": "no bond or hydrogen bond, going by distances", "shortest_distances_Å": {"its Ru to an inhibitor's H": 3.01}, "height_of_its_Ru_above_the_undisturbed_layer's_highest_heavy_atom_Å": 1.4, "bader_charge_of_the_bound_molecule_e": 0.03, "binding_energy_eV": {"r²SCAN+rVV10": -0.76, "rev-vdW-DF2": -0.66, "optB88-vdW": -1.0, "HSE06-D3(BJ)": -0.74, "ωB97M-V": -0.9, "spread": "0.34 eV (45%)"}, "vibrations": "estimated", "desorption": {"log10_prefactor_per_second_at_250_C": 18.2, "log10_rate_constant_per_second": {"r²SCAN+rVV10": [10.5, 12.0, 13.0], "rev-vdW-DF2": [11.7, 12.9, "at once"], "optB88-vdW": [7.7, 9.7, 11.1], "HSE06-D3(BJ)": [10.7, 12.2, "at once"], "ωB97M-V": [8.8, 10.6, 11.9], "spread": [4.0, 3.2, null]}}}}}, "precursor_on_a_layer_with_one_molecule_missing": {"Ru(0001)": {"note": "These take the layer as given, though r²SCAN+rVV10 doesn't show it to stay at 150 or 250 or 350 °C.", "not_searched": ["The clean face's reaction Ru(EtCp)₂ → Ru(EtCp)* + EtCp* wasn't searched here."], "whole_molecule": {"held_by": "no bond or hydrogen bond, going by distances", "shortest_distances_Å": {"its H to an inhibitor's H": 2.19}, "height_of_its_Ru_above_the_undisturbed_layer's_highest_heavy_atom_Å": 3.4, "bader_charge_of_the_bound_molecule_e": 0.01, "binding_energy_eV": {"r²SCAN+rVV10": -0.71, "rev-vdW-DF2": -0.61, "optB88-vdW": -0.88, "spread": "0.27 eV (38%)"}, "vibrations": "estimated", "desorption": {"log10_prefactor_per_second_at_250_C": 18.2, "log10_rate_constant_per_second": {"r²SCAN+rVV10": [11.1, 12.5, "at once"], "rev-vdW-DF2": [12.4, "at once", "at once"], "optB88-vdW": [9.1, 10.9, 12.1], "spread": [3.3, null, null]}}}, "fastest_reaction_by_r²SCAN+rVV10_at_250_C": {"equation": "Ru(EtCp)₂ → C₁₄H₁₇Ru* + H*, by C–H scission", "doubts": ["Some of these results are doubtful; see the notes after them."], "sort": "scission of one of its C–H bonds", "lengths_at_its_top_Å": {"C–H, parting": 1.52}, "reaction_energy_eV": {"r²SCAN+rVV10": -0.28, "rev-vdW-DF2": 0.2, "optB88-vdW": -0.06, "spread": "0.48 eV (171%)"}, "vibrations": "estimated", "log10_prefactor_per_second_at_250_C": 12.3, "notes_on_the_results": {"doubts": ["By r²SCAN+rVV10 at 250 °C its H could return within a second, so its rate holds only if that H is carried off.", "Its saddle wasn't followed down to the reactants and the products.", "The search moved inhibitors by up to 1.6 Å across the face, and the energies include that. No barrier to those moves was calculated, so the layer may block more than this shows."]}}}}, "comparison": {"about": "These are calculated steps on ideal slabs, and no forecast of whether or where a film grows, even where the methods agree. A rule that we built on such steps called 22 of 50 published cases of selective deposition rightly (44%), where always saying “no selectivity” gets 25. What follows comes from the same states as the rates above. The precursor's uptake is how often an empty site gains it for at least a second. Where the bound molecule stays that long, every collision is assumed to count, less any that a calculated saddle before that state turns back. Otherwise it's the collisions times the chance of its likeliest reaction that leaves its central atom there. It has a range where a product can fall back or carry that atom off, or where the whole molecule, if it ignored its neighbours, would fill most sites but leaves within a second, as the further step that uses that state up takes a second or no time. Where r²SCAN+rVV10 has a by-product leave within that second, its calculated exit is the further step, and gives no range. By our own criterion the inhibitor stays where a lone molecule takes the layer's form within 100 s at 100 Pa, and then can't return to the gas within a second. A form that loses an H to a metal, or an acidic one to a bare metallic nitride's N or a metal's adsorbed O (whose hop to the metal is assumed), stays instead unless it's over 0.2 eV uphill in free energy, with that H adsorbed or gone as H₂ at 0.1 Pa, and always where we lack the H's energy. The layer is then taken to be complete, unless heat removes one of its molecules, or takes one over the top of a scission on a metal (other than a β hydrogen's), within a second, which may only thin it, and the precursor then has no rate. Nor has it where a form that wouldn't last crosses such a top, or loses one of two fragments other than H, sooner than it returns to the gas. Otherwise, where no form stays the surface is taken to be clean, though a few molecules may still break there, and where only another form does, whose layer wasn't calculated, the precursor has no rate. A layer is full by our own cut-off on what a further molecule gains, and a missing molecule's site is as it was before the inhibitor came. Further bonds, cross-links and reactions of a molecule's leftover ligands are left out, and only a few sorts of loss were searched. A form that has given off a by-product is assumed not to return, though on a hydroxylated oxide it might, by taking a neighbouring OH's proton.", "the_inhibitor's_fate": {"Ru(0001)": {"r²SCAN+rVV10": ["thins or decomposes", "thins or decomposes", "thins or decomposes"], "rev-vdW-DF2": ["thins or decomposes", "thins or decomposes", "thins or decomposes"], "optB88-vdW": ["thins or decomposes", "thins or decomposes", "thins or decomposes"]}, "Al₂O₃": {"r²SCAN+rVV10": ["is thinned by heat", "is thinned by heat", "is thinned by heat"], "rev-vdW-DF2": ["is thinned by heat", "is thinned by heat", "is thinned by heat"], "optB88-vdW": ["is thinned by heat", "is thinned by heat", "is thinned by heat"], "HSE06-D3(BJ)": ["is thinned by heat", "is thinned by heat", "is thinned by heat"], "ωB97M-V": ["is thinned by heat", "is thinned by heat", "is thinned by heat"]}}, "log10_of_the_precursor's_uptake_on_Ru(0001)_over_that_on_Al₂O₃": {"without the inhibitor": {"r²SCAN+rVV10": [17.6, 15.4, 13.9], "rev-vdW-DF2": [18.5, 16.1, 14.5], "optB88-vdW": ["0.0 to 14.1", 12.2, 11.2], "spread": [18.5, 3.9, 3.3]}}, "at_250_C": {"the inhibitor": "By r²SCAN+rVV10, on Ru(0001) the inhibitor thins or decomposes, and on Al₂O₃ it is thinned by heat. On Ru(0001) the layer's form lasts only if the H that it loses is carried off. On Ru(0001) heat removes a better-held molecule of the layer in about 10^-6 s (C₂H₅O* → C₂H₄O + H*, +1.3 eV). What that leaves can differ from the calculated gap. On Al₂O₃ heat removes a better-held molecule of the layer in about 10^-9 s (C₂H₅O* + H* → EtOH, +0.9 eV), but that uses up the acidic H, and so only thins it. What that leaves can differ from the calculated gap.", "without the inhibitor": "By r²SCAN+rVV10, on Ru(0001) the precursor binds by 3.2 eV and stays, and is assumed to be taken up at every collision, which is an upper limit, as any barrier on its way in is left out. On Ru(0001) its bound state already has a bond far longer than in the gas, and so is partly reacted. On Al₂O₃ the precursor is taken up by reacting (O–H* + Ru(EtCp)₂ → O–Ru(EtCp)* + EtCpH), at under 10^-10 s⁻¹. Its calculated uptake is at least tenfold faster on Ru(0001) by all 3 methods."}}}